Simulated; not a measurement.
{"series": "Guests making the same hops into vacancies of amorphous Pd₇₈Cu₆Si₁₆, in which only the guest changes", "guest": "Ir", "host": "amorphous Pd₇₈Cu₆Si₁₆", "what": "One Ir atom on a site of Pd, hopping into a vacancy of that site's element beside it. A real glass needn't diffuse by vacancies, which can close up, above all when it's warm.", "method": "Plane-wave PAW DFT in our DFT code, in neutral cells at the host's own lattice, with a Gaussian smearing of 0.1 eV and no vibrational terms. r²SCAN relaxed the atoms to about 0.025 eV/Å, and ran climbing-image elastic bands to 0.06, at the one k-point (¼, ¼, ¼) and without the program's default test that a top has only one unstable direction. Its energies are single points with a search for lower electronic states, on a shifted 2×2×2 mesh, with a smooth cutoff centred on 570 eV, and are extrapolated to no smearing. PBEsol and RPBE have the same structures, scaled to the host's volume in that functional, with no relaxation or search of their own, so a very low barrier can come out negative. They start from r²SCAN's state, or for a foreign guest from V to Ni afresh, with a moment on it.", "search": "The learned potential PET-MAD-S 1.6 tried 24 random vacancies, each with up to three of its nearest like atoms. 19 stayed open at both ends of a hop with a barrier, and each took its easiest such hop. r²SCAN ran 12 of them for the host's own atom, and these are among those that it confirmed. So they aren't a fair sample of all its sites, and probably favour that atom over a guest. A guest starts from that atom's band. The potential also relaxed three bowed paths for it, and r²SCAN ran the lowest that went another way, if that was about as low. Other neighbours' hops, and the vacancy's way back round the guest, weren't tried.", "definitions": "The substitution energy is that of exchanging a host atom for the guest, with both elements as reservoirs. It and the binding count from any lower state to which the host relaxed once its atom was put back (host_settled_by_eV). A vacancy's formation energy is against its own element too. The binding is positive where the guest makes the vacancy cheaper to form. The barrier is the path's top over its start. The activation over the host's own atom is the guest's barrier, less that atom's on the same hop and less the binding. An element's reference is its crystal, relaxed in each functional: face-centred cubic Ir; face-centred cubic Pd (μB an atom: 0.4 in r²SCAN, 0.2 in PBEsol, 0.4 in RPBE, though the real metal is no magnet). A rate is (kT/h) exp(−barrier/kT), with that prefactor assumed, for a guest that is already at the start. It ignores the hop back, and so is no rate of diffusion. Neighbours lie within 0.45 Å of the sum of the two covalent radii. Charges and volumes are Bader's, and are null where the program warned of unstable basins at or beside the guest, and for Be, whose charges proved erratic. Moments are Hirshfeld's, and in a host that is otherwise no magnet a small one on the cell alone may be an artefact. atoms_near lists those within 3.6 Å of the guest, by their x, y and z from it in Å. band is at the one k-point, and gives each image's distance of the guest from its start in Å, and its energy in eV. Of the other bands, an unfinished one was usually stopped as too high, so its top is no saddle, and one to no well ends under 0.05 eV below its top. band's_warnings are the program's own codes. estimated_change_at_a_relaxed_volume_eV comes from the pressures and the bulk modulus, and isn't included in any value.", "lab_check": "This missed its check. In 16 cases in Pd–Cu–Si and Fe–Ni–B glasses, changes between guests in the main method's mean activation over the host's own atom were set against those in measured activation energies of diffusion (as tabulated by Faupel et al., Rev. Mod. Phys., 2003). They were off by a mean of 0.92 eV, or 105% of their measured size, and 20 of the 45 over 0.3 eV had the right sign. No barrier, binding, substitution energy or vacancy's energy was checked by itself.", "known_errors": "Sites differ, and one guest's barriers in one host scatter by a median 60% of their mean. A missed path leaves a barrier too high. Twice as many bowed paths from another seed moved 48 barriers by a mean of 0.000 eV (0.0% of their mean size). Going from the one k-point to the mesh moved 1309 barriers of voids and vacancies by a mean of 0.05 eV (5% of their mean size), and a 3×3×3 mesh then moved 16 voids' barriers by a mean of 0.02 eV (1% of their mean size). VASP's r²SCAN, on the same structures, differed from 23 barriers by a mean of 0.005 eV (0.5% of their mean size). The test of a top's order left 13 voids' barriers unchanged, 12 of them in metallic glasses. Three more, in trial cells of nitrides, gave no comparison, as the repeat found a lower start. No larger cell was tried.", "the_host": {"cells": "3 periodic cells with no surface, chosen from four or five for a low energy and no strong Bragg peak, though so small a cell can be partly ordered or demixed. Learned potentials quenched them from the melt (NEP89, under 1 GPa, at about 2 and 30 K/ps). The learned PET-MAD-S 1.6 annealed each briefly and kept whichever of 480 or more local disturbances, swaps of unlike atoms among them, lowered it, and r²SCAN relaxed it to about zero stress. Such a glass can still settle further, and a deposited film can be more porous, less pure or crystalline.", "atoms_in_a_cell": {"Cu": 6, "Pd": 78, "Si": 16}, "in_r²SCAN_without_spin": {"density_g_cm3": 10.33, "one_cell's_rough_bulk_modulus_GPa": 170, "states_at_the_Fermi_level_per_eV_and_atom": 0.42, "mean_Bader_charges_e": {"Cu": 0.23, "Pd": -0.25, "Si": 1.13}}}, "over_the_hops": {"on_Pd_sites": {"substitution_energy_eV": {"count": 4, "mean": {"r²SCAN": 0.84, "PBEsol": 0.86, "RPBE": 0.82}, "r²SCAN's_range": [0.69, 1.08], "r²SCAN's_standard_error": 0.09, "methods'_agreement_beyond_0.05_eV": {"on_each_member's_sign": {"agree": 4, "disagree": 0}, "on_each_pair's_order": {"agree": 5, "disagree": 0, "too_close_to_tell": 1}}}, "binding_to_the_vacancy_eV": {"count": 3, "mean": {"r²SCAN": -0.04, "PBEsol": -0.05, "RPBE": -0.06}, "r²SCAN's_range": [-0.08, -0.01], "r²SCAN's_standard_error": 0.02, "methods'_agreement_beyond_0.05_eV": {"on_each_member's_sign": {"agree": 1, "disagree": 0, "too_close_to_tell": 2}, "on_each_pair's_order": {"agree": 1, "disagree": 0, "too_close_to_tell": 2}}}, "barrier_eV": {"count": 3, "mean": {"r²SCAN": 0.54, "PBEsol": 0.52, "RPBE": 0.45}, "r²SCAN's_range": [0.41, 0.75], "r²SCAN's_standard_error": 0.11, "methods'_agreement_beyond_0.05_eV": {"on_each_member's_sign": {"agree": 3, "disagree": 0}, "on_each_pair's_order": {"agree": 2, "disagree": 1}}}, "activation_over_the_host's_own_atom_eV": {"count": 3, "mean": {"r²SCAN": 0.28, "PBEsol": 0.2, "RPBE": 0.26}, "r²SCAN's_range": [0.1, 0.51], "r²SCAN's_standard_error": 0.12, "methods'_agreement_beyond_0.05_eV": {"on_each_member's_sign": {"agree": 2, "disagree": 0, "too_close_to_tell": 1}, "on_each_pair's_order": {"agree": 2, "disagree": 0, "too_close_to_tell": 1}}}}}, "hops": [{"hop": 1, "cell": 1, "between_sites_of": "Pd", "barrier_eV": {"r²SCAN": 0.41, "PBEsol": 0.43, "RPBE": 0.32}, "end_over_start_eV": {"r²SCAN": 0.03, "PBEsol": -0.03, "RPBE": 0.01}, "substitution_energy_eV": {"r²SCAN": 0.75, "PBEsol": 0.76, "RPBE": 0.72}, "binding_to_the_vacancy_eV": {"r²SCAN": -0.08, "PBEsol": -0.09, "RPBE": -0.08}, "activation_over_the_host's_own_atom_eV": {"r²SCAN": 0.23, "PBEsol": 0.15, "RPBE": 0.18}, "barrier_of_the_host's_own_atom_eV": {"r²SCAN": 0.26, "PBEsol": 0.37, "RPBE": 0.22}, "vacancy's_formation_energy_with_no_guest_eV": {"r²SCAN": 0.85, "PBEsol": 0.96, "RPBE": 0.75}, "log10_of_the_hop's_rate_per_s": {"100 °C": {"r²SCAN": 7.4, "PBEsol": 7.1, "RPBE": 8.6, "spread": 1.5}, "400 °C": {"r²SCAN": 10.1, "PBEsol": 9.9, "RPBE": 10.8, "spread": 0.9}}, "in_r²SCAN": {"with_no_vacancy": {"distance_from_the_site_Å": 0.1, "neighbours": {"Pd": {"count": 9, "shortest_Å": 2.66, "mean_Å": 2.77}, "Si": {"count": 2, "shortest_Å": 2.35, "mean_Å": 2.38}}, "charge_e": -0.68, "volume_Å³": 17.8, "moment_μB": 0.0}, "at_the_start": {"neighbours": {"Pd": {"count": 9, "shortest_Å": 2.62, "mean_Å": 2.82}, "Si": {"count": 2, "shortest_Å": 2.36, "mean_Å": 2.37}}, "charge_e": -0.72, "volume_Å³": 19.1, "moment_μB": 0.0, "atoms_near": "Si 0.21 1.46 1.84; Si -1.12 0.31 -2.07; Pd -2.21 -1.38 0.26; Pd 0.36 -2.61 -0.34; Pd 2.52 -0.85 -0.23; Pd 1.96 1.94 0.16; Pd 0.97 -0.98 -2.49; Pd -1.63 2.21 -0.74; Pd -2.06 0.88 1.80; Pd 0.69 1.77 -2.30; Pd 2.14 0.11 2.32; Pd 1.27 -2.39 2.26"}, "at_the_top": {"neighbours": {"Pd": {"count": 9, "shortest_Å": 2.57, "mean_Å": 2.78}, "Si": {"count": 1, "shortest_Å": 2.27, "mean_Å": 2.27}}, "charge_e": -0.61, "volume_Å³": 19.2, "moment_μB": 0.0, "atoms_near": "Si -0.13 1.91 1.22; Pd -2.14 -0.70 -1.25; Pd 1.41 -1.97 1.11; Pd 2.24 0.58 1.32; Pd 2.36 -0.48 -1.25; Pd 1.41 2.17 -0.85; Pd -2.36 1.17 0.80; Pd 0.32 -2.34 -1.50; Pd -1.30 -2.54 0.53; Pd -1.59 2.33 -1.61; Si -1.19 0.59 -3.13; Pd 0.79 -0.49 3.41"}, "moving_most_across_the_top": "the guest", "at_the_end": {"neighbours": {"Pd": {"count": 9, "shortest_Å": 2.62, "mean_Å": 2.74}, "Si": {"count": 1, "shortest_Å": 2.29, "mean_Å": 2.29}}, "charge_e": -0.61, "volume_Å³": 18.7, "moment_μB": 0.0}, "jump_Å": 2.58, "neighbours_left_behind": 7, "other_atoms_that_moved_over_1_Å": [], "band": [[0.0, 0.0], [0.8, 0.08], [1.5, -0.28], [1.0, 0.09], [1.2, 0.38], [2.2, 0.18], [2.6, 0.02]], "band's_warnings": ["neb_end_point"], "moved_with_spin": false, "rise_in_the_cell's_pressure_from_start_to_top_GPa": 0.1, "estimated_change_at_a_relaxed_volume_eV": {"barrier": 0.01}}}, {"hop": 2, "cell": 1, "between_sites_of": "Pd", "barrier_eV": {"r²SCAN": 0.75, "PBEsol": 0.78, "RPBE": 0.62}, "end_over_start_eV": {"r²SCAN": -0.03, "PBEsol": -0.1, "RPBE": -0.03}, "substitution_energy_eV": {"r²SCAN": 0.69, "PBEsol": 0.77, "RPBE": 0.68}, "binding_to_the_vacancy_eV": {"r²SCAN": -0.01, "PBEsol": -0.03, "RPBE": -0.03}, "activation_over_the_host's_own_atom_eV": {"r²SCAN": 0.51, "PBEsol": 0.49, "RPBE": 0.47}, "barrier_of_the_host's_own_atom_eV": {"r²SCAN": 0.25, "PBEsol": 0.32, "RPBE": 0.18}, "vacancy's_formation_energy_with_no_guest_eV": {"r²SCAN": 1.24, "PBEsol": 1.41, "RPBE": 1.12}, "log10_of_the_hop's_rate_per_s": {"100 °C": {"r²SCAN": 2.8, "PBEsol": 2.3, "RPBE": 4.5, "spread": 2.2}, "400 °C": {"r²SCAN": 7.5, "PBEsol": 7.3, "RPBE": 8.5, "spread": 1.2}}, "in_r²SCAN": {"with_no_vacancy": {"distance_from_the_site_Å": 0.0, "neighbours": {"Pd": {"count": 9, "shortest_Å": 2.64, "mean_Å": 2.83}, "Si": {"count": 3, "shortest_Å": 2.39, "mean_Å": 2.45}}, "charge_e": -0.77, "volume_Å³": 17.7, "moment_μB": 0.0}, "at_the_start": {"neighbours": {"Pd": {"count": 8, "shortest_Å": 2.66, "mean_Å": 2.8}, "Si": {"count": 3, "shortest_Å": 2.37, "mean_Å": 2.43}}, "charge_e": -0.8, "volume_Å³": 19.0, "moment_μB": 0.0, "atoms_near": "Si -0.02 1.69 1.65; Si -1.78 0.62 -1.56; Si 2.22 -1.02 0.51; Pd 2.23 1.44 -0.25; Pd -0.89 -1.53 1.99; Pd -2.32 1.14 0.93; Pd 1.94 -0.83 -1.80; Pd 0.28 1.64 -2.23; Pd -2.41 -1.39 -0.32; Pd 1.42 -0.07 2.52; Pd -0.74 -1.32 -2.71; Pd 0.40 3.46 0.15"}, "at_the_top": {"neighbours": {"Pd": {"count": 9, "shortest_Å": 2.72, "mean_Å": 2.91}, "Si": {"count": 3, "shortest_Å": 2.32, "mean_Å": 2.55}}, "charge_e": -0.7, "volume_Å³": 19.6, "moment_μB": 0.0, "atoms_near": "Si 2.16 0.20 0.83; Si 0.67 -1.56 -1.73; Pd 2.21 0.33 -1.56; Pd -1.27 -0.41 2.40; Pd -1.30 -0.33 -2.45; Pd -2.79 -0.17 0.18; Pd -1.47 2.13 1.15; Si -2.08 1.66 -1.16; Pd -0.01 2.35 -1.84; Pd 1.77 2.48 0.21; Pd 1.27 -1.53 2.35; Pd 1.01 1.20 2.72; Pd 2.32 -2.28 -0.18"}, "moving_most_across_the_top": "Pd, 2.8 Å from the guest", "at_the_end": {"neighbours": {"Cu": {"count": 1, "shortest_Å": 2.74, "mean_Å": 2.74}, "Pd": {"count": 9, "shortest_Å": 2.71, "mean_Å": 2.86}, "Si": {"count": 2, "shortest_Å": 2.34, "mean_Å": 2.36}}, "charge_e": -0.8, "volume_Å³": 19.2, "moment_μB": 0.0}, "jump_Å": 2.49, "neighbours_left_behind": 6, "other_atoms_that_moved_over_1_Å": [], "band": [[0.0, 0.0], [0.3, 0.5], [0.8, 0.58], [1.3, 0.68], [1.8, 0.36], [2.3, -0.13], [2.4, -0.12], [2.5, -0.04]], "band's_warnings": ["neb_end_point"], "moved_with_spin": false, "rise_in_the_cell's_pressure_from_start_to_top_GPa": 0.02, "estimated_change_at_a_relaxed_volume_eV": {"barrier": 0.0}}}, {"hop": 3, "cell": 3, "between_sites_of": "Pd", "no_barrier": "Beside this guest, a host atom (Cu) moved into the vacancy, so the guest doesn't make this hop.", "no_binding": "The vacancy didn't stay open beside this guest.", "substitution_energy_eV": {"r²SCAN": 0.83, "PBEsol": 0.86, "RPBE": 0.82}, "barrier_of_the_host's_own_atom_eV": {"r²SCAN": 0.39, "PBEsol": 0.37, "RPBE": 0.39}, "vacancy's_formation_energy_with_no_guest_eV": {"r²SCAN": 1.16, "PBEsol": 1.4, "RPBE": 1.01}, "in_r²SCAN": {"with_no_vacancy": {"distance_from_the_site_Å": 0.1, "neighbours": {"Pd": {"count": 11, "shortest_Å": 2.64, "mean_Å": 2.93}, "Si": {"count": 2, "shortest_Å": 2.29, "mean_Å": 2.35}}, "charge_e": -0.84, "volume_Å³": 19.0, "moment_μB": 0.0}, "at_the_start": {"neighbours": {"Cu": {"count": 1, "shortest_Å": 2.57, "mean_Å": 2.57}, "Pd": {"count": 9, "shortest_Å": 2.68, "mean_Å": 2.94}, "Si": {"count": 2, "shortest_Å": 2.3, "mean_Å": 2.34}}, "charge_e": -0.9, "volume_Å³": 19.3, "moment_μB": 0.0, "atoms_near": "Si 2.03 0.42 1.00; Si -1.15 -2.08 0.03; Cu -0.59 0.22 -2.49; Pd -1.48 2.06 -0.88; Pd 0.76 -2.05 -1.65; Pd 0.61 2.57 0.96; Pd -1.96 -0.67 1.94; Pd 0.38 -2.23 1.94; Pd 0.38 0.68 2.96; Pd 2.74 0.25 -1.35; Pd -3.02 -0.25 -0.48; Pd 1.08 2.33 -1.89; Pd 2.68 -1.90 0.27; Pd -1.88 2.19 1.91"}}}, {"hop": 4, "cell": 3, "between_sites_of": "Pd", "barrier_eV": {"r²SCAN": 0.47, "PBEsol": 0.35, "RPBE": 0.41}, "end_over_start_eV": {"r²SCAN": -0.18, "PBEsol": -0.13, "RPBE": -0.19}, "substitution_energy_eV": {"r²SCAN": 1.08, "PBEsol": 1.05, "RPBE": 1.05}, "binding_to_the_vacancy_eV": {"r²SCAN": -0.03, "PBEsol": -0.05, "RPBE": -0.06}, "activation_over_the_host's_own_atom_eV": {"r²SCAN": 0.1, "PBEsol": -0.03, "RPBE": 0.14}, "barrier_of_the_host's_own_atom_eV": {"r²SCAN": 0.4, "PBEsol": 0.43, "RPBE": 0.32}, "vacancy's_formation_energy_with_no_guest_eV": {"r²SCAN": 1.15, "PBEsol": 1.27, "RPBE": 1.01}, "log10_of_the_hop's_rate_per_s": {"100 °C": {"r²SCAN": 6.5, "PBEsol": 8.1, "RPBE": 7.3, "spread": 1.6}, "400 °C": {"r²SCAN": 9.6, "PBEsol": 10.5, "RPBE": 10.1, "spread": 0.9}}, "in_r²SCAN": {"with_no_vacancy": {"distance_from_the_site_Å": 0.0, "neighbours": {"Cu": {"count": 2, "shortest_Å": 2.5, "mean_Å": 2.64}, "Pd": {"count": 8, "shortest_Å": 2.7, "mean_Å": 2.87}, "Si": {"count": 1, "shortest_Å": 2.32, "mean_Å": 2.32}}, "charge_e": -0.66, "volume_Å³": 19.0, "moment_μB": 0.0}, "at_the_start": {"neighbours": {"Cu": {"count": 2, "shortest_Å": 2.54, "mean_Å": 2.72}, "Pd": {"count": 8, "shortest_Å": 2.71, "mean_Å": 2.89}, "Si": {"count": 1, "shortest_Å": 2.28, "mean_Å": 2.28}}, "charge_e": -0.73, "volume_Å³": 20.6, "moment_μB": 0.0, "atoms_near": "Si -1.47 1.25 -1.22; Cu 0.18 -1.54 -2.01; Pd 2.60 -0.52 0.55; Pd -2.21 0.11 1.63; Pd -2.07 -1.79 -0.37; Cu 1.25 -2.62 0.02; Pd -0.54 -2.17 1.86; Pd 2.16 0.22 -1.99; Pd 1.11 2.54 -1.06; Pd 1.09 -0.16 2.76; Pd 1.75 2.04 1.51; Pd -0.10 0.92 -3.23"}, "at_the_top": {"neighbours": {"Cu": {"count": 1, "shortest_Å": 2.59, "mean_Å": 2.59}, "Pd": {"count": 8, "shortest_Å": 2.67, "mean_Å": 2.9}, "Si": {"count": 1, "shortest_Å": 2.26, "mean_Å": 2.26}}, "charge_e": -0.78, "volume_Å³": 20.5, "moment_μB": 0.0, "atoms_near": "Si -1.40 0.94 -1.50; Cu 0.34 -1.73 -1.89; Pd -2.16 -0.20 1.56; Pd 2.57 -0.92 0.37; Pd 1.19 2.32 -1.18; Pd -1.96 -2.06 -0.49; Pd 1.87 1.73 1.38; Pd 1.22 -0.47 2.66; Pd -0.40 -2.49 1.69; Pd 2.26 0.02 -2.11; Si -1.58 2.31 1.36; Pd 0.04 0.62 -3.42; Cu 1.50 -3.18 -0.15"}, "moving_most_across_the_top": "Si, 3.1 Å from the guest", "at_the_end": {"neighbours": {"Pd": {"count": 8, "shortest_Å": 2.73, "mean_Å": 2.89}, "Si": {"count": 3, "shortest_Å": 2.34, "mean_Å": 2.41}}, "charge_e": -0.98, "volume_Å³": 20.7, "moment_μB": 0.0}, "jump_Å": 2.37, "neighbours_left_behind": 7, "other_atoms_that_moved_over_1_Å": [], "band": [[0.0, 0.0], [0.1, 0.19], [0.3, 0.47], [0.7, 0.18], [1.4, 0.38], [2.0, 0.05], [2.4, -0.1]], "moved_with_spin": false, "rise_in_the_cell's_pressure_from_start_to_top_GPa": -0.3, "estimated_change_at_a_relaxed_volume_eV": {"barrier": -0.02}}}], "run_times": ["r²SCAN relaxations and elastic bands in our DFT code, for a hop into a vacancy, 6 runs (99 atoms): 27 to 76 s each on one H200.", "searches for lower electronic states, and single points in r²SCAN, PBEsol and RPBE, in our DFT code, 15 runs (99 to 100 atoms): 35 to 119 s each on one H200.", "a search for paths on the learned potential PET-MAD-S 1.6, 4 runs (99 atoms): 310 to 466 s each on 4 vCPUs (Intel Xeon).", "r²SCAN relaxations in our DFT code, of a guest on the host's site, 4 runs (100 atoms): 13 to 18 s each on one H200.", "r²SCAN relaxations and elastic bands in our DFT code, for a hop into a vacancy, 2 runs (99 atoms): 30 to 39 s each on one H100.", "r²SCAN relaxation of an element's crystal in our DFT code, 2 runs (1 atoms): 9 to 12 s each on 8 vCPUs (AMD EPYC).", "PBEsol relaxation of an element's crystal in our DFT code, 2 runs (1 atoms): 7 to 15 s each on 8 vCPUs (AMD EPYC).", "RPBE relaxation of an element's crystal in our DFT code, 2 runs (1 atoms): 7 to 11 s each on 8 vCPUs (AMD EPYC)."]}